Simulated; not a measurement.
{"formula": "YBi2NiO6", "space_group": "R3", "property": "magnetic ordering temperature, exchange couplings and magnons", "method": {"name": "r²SCAN+U (U = 2.4 eV on Ni) fit to collinear orders' energies, with a classical Monte Carlo", "program": "The DFT code and UppASD 6.0.2", "known_error": "On oxides and fluorides with a U it was mostly too low, and came within a quarter of the measured ordering temperature for 7 of 9 in our first test but only 1 of 11 in a second, where it gave 0.1 to 2 times the measured one, and it was far too high for a ferromagnetic iodide."}, "notes": ["These values belong to the calculated collinear order, which may well not be the real one, and another order would have others.", "The couplings are from the energies of collinear orders, with the relaxed crystal held. 12 runs were made, in cells of up to 40 atoms. The k-meshes have 36 to 75 points.", "The Curie–Weiss temperature is much rougher than an ordering temperature, and can have the wrong sign where couplings compete.", "A coupling's neighbours are the number of such pairs that an atom of its first site has, on average.", "With the same couplings, quantum spins S would have mean-field and Curie–Weiss temperatures (S + 1)/S times as large as these classical ones.", "With a U the couplings and magnons may still be too strong. Classical spins order too low, which can hide that in the temperature.", "The values leave out spin–orbit coupling.", "The remaining notes are on the crystal's structure and ground state.", "In our tests on oxides of divalent Mn or Ni, the gap in r²SCAN with a U was mostly too narrow, by up to 1.8 eV.", "r²SCAN+U can choose the wrong magnetic order, or give one to a crystal that really has none."], "caution": "Some of these results are doubtful; see the notes after them.", "structure": {"cell": {"a": 5.719, "c": 14.776}, "sites": [["Y", "3a", 0, 0, 0], ["Bi", "3a", 0, 0, 0.2144], ["Bi", "3a", 0, 0, 0.7256], ["Ni", "3a", 0, 0, 0.5113], ["O", "9b", 0.0155, 0.726, 0.6058], ["O", "9b", 0.0207, 0.4038, 0.778]], "relaxed_in": "r²SCAN+U (U = 2.4 eV on Ni)", "starting_structure": "a calculated one from the Alexandria database"}, "values": {"neel_temperature_K": 50, "mean_field_temperature_K": 101, "curie_weiss_temperature_K": 101, "model_keeps_the_order": true, "magnon_bandwidth_meV": 26, "mean_spins_with_what_they_induce_μB": {"Ni": 3.0}, "chief_couplings": [{"pair": "Ni–Ni", "distance_Å": 5.72, "neighbours": 6, "J_meV": 4.37}]}, "ground_state": {"method": "r²SCAN+U", "program": "dft", "energy_above_hull_meV_per_atom": 143, "magnetic_order": "antiferromagnetic", "kind_of_order_is_decided_in_this_method": false}, "notes_on_the_results": {"notes": ["They are fitted to E = −Σ J e·e over pairs of unit vectors, so a positive J favours parallel spins. There are 3 couplings, out to 8.2 Å, which take in those of longer bonds. Of the couplings, 2 are too small to tell from none, and taken as none. The fit misses the energies by 0.38 meV per spin, where those energies span 18 meV per spin. So large a misfit could hide weak couplings that matter, so the results are rough.", "All of one atom's couplings add up to: Ni +26.2 meV.", "In the model this order is stable against every small turn, so no spiral, canting or other order lies lower.", "In one direction its order has next to no stiffness, since its layers or chains are hardly coupled or since couplings cancel, and a lone layer or chain of such spins never quite orders. So the Monte Carlo's figure is only an estimate: the temperature at which the order spreads across the finite sample that was simulated, or across one of its layers. Whether and where the real crystal orders would depend on its anisotropy and on quantum fluctuations, which are left out.", "The magnons are from linear spin-wave theory without anisotropy, and a softer mode lies below the long waves, so no speed is given for them.", "The remaining notes are on the crystal's structure and ground state.", "The magnetic order is undecided, since the lowest states are too close to rank with confidence.", "The gap depends on the order: in r²SCAN+U and on the same k-points, another state, with a net moment of 3.0 μB per formula unit, has a gap that is 0.06 eV narrower."]}, "run_times": {"this_property": ["r²SCAN+U single point, 2 runs (20 atoms, 64 k-points, spin-polarised): 29 to 33 s each on 4 vCPUs (AMD EPYC).", "r²SCAN+U single point, 10 runs (spin-polarised): from 21 s (20 atoms, 64 k-points) to 90 s (40 atoms, 45 k-points) on 16 vCPUs (AMD EPYC), summing to 8.3 min.", "UppASD, classical Heisenberg Monte Carlo temperature scan with the model's ground state and spin waves (2 spins and 6 couplings per cell, supercells of some thousands of spins): 36 s on 16 vCPUs (AMD EPYC).", "Together these used 2.5 vCPU-hours."]}}